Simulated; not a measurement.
{"subject": "A step of wet etching: the Ge–Ge bond of Ge(OH)₃–GeH₃, attacked in water by ClO⁻, as an oxidant, with 3 further water molecules", "context": "The cluster is a free molecule that stands for one site of germanium, with no lattice to hold it. The etchant is met in alkaline hypochlorite. Clusters and etchants are crossed systematically, so this needn't be a workable etch, and one step's rate isn't a film's etch rate.", "cluster_smiles": "[OH][Ge:1]([OH])([OH])[GeH3:2]", "etchant_smiles": "[O-:3][Cl:4]", "numbered_atoms": "1 is the centre, 2 leaves it, and 3 or an atom like it attacks, and parts from 4. Protons on N, O, S and halogens are free to move, so the names are of the starting forms.", "total_charge": -1, "method": {"search": "A learned potential (OrbMol-v2), with a correction for the solvent that we fitted to DFT, searched at random for the complexes, intermediates and saddles, with protons passing directly or by way of the other molecules. It kept only paths on which the named etchant breaks the named bond, though a water may bind the centre too, and which leave the cluster's other bonds whole. So an attack by another of the molecules, on another bond or on a capping group may be faster. Most of that search ran on a quicker network that we taught to copy the potential, which then refined the lowest. All structures are closed shells, so no path by way of radicals, or of the solid's own electrons and holes, was searched.", "structures_and_vibrations": "B3LYP-D4 in PySCF, in a C-PCM continuum of water with SMD's radii (but at least 2 Å for metals), then converged the lowest candidates, followed each saddle downhill to both its ends by relaxations in short steps, and gave the vibrations, by differences of its forces. Its basis is def2-SVP on H to F, and def2-TZVP on heavier atoms without the main groups' f functions, with diffuse functions on N, chalcogens and halogens. Every structure, vibration and energy here is from DFT or beyond. ", "energies": "Final energies are single points by PySCF, in the def2-TZVPD basis with density fitting, in SMD's continuum of water at 25 °C, with SMD18's radii for Br and I and at least 2 Å for each metal. Elements past Kr have def2's scalar-relativistic core potentials, and there is no other relativity, no spin–orbit coupling and no counterpoise correction. The second continuum is C-PCM, with 1.2 times the van der Waals radii (1.32 Å for H, and at least 2.4 Å for metals) and no surface tensions. The values in a vacuum are on the same structures. There most ions with two or more negative charges don't bind their last electrons, which only the basis holds in. CCSD(T) is a composite estimate of its basis limit in a vacuum, with ωB97M-V's solvation energy added: Hartree–Fock in quadruple zeta, MP2's correlation extrapolated from triple and quadruple zeta (both by PySCF), and Psi4's DLPNO-CCSD(T) less its local MP2 in triple zeta, with its normal cut-offs, but for a tight one on pairs and looser ones on triples. The bases are jun-cc-pV(n+d)Z for H, B to F and Al to Cl, cc-pwCVnZ for the d block, and aug-cc-pwCVnZ less its highest diffuse shell for the heavier p block, with core potentials from Cu on. The d block's outer cores and the heavier p block's d shells are correlated, and other cores are frozen. On 14 small reactions of ours, the local approximation was 0.014 eV (0.6% of their mean size) from canonical CCSD(T) on average, and at most 0.04 eV (3%), and bound every complex a little too weakly.", "charges_and_bond_orders": "Charges, Wiberg's bond orders (both in intrinsic atomic orbitals) and frontier levels are ωB97M-V's in SMD. Atoms are numbered by their lines in that point's own structure, and angles are in degrees.", "free_energies": "A free energy adds to each method's energy the zero-point and thermal terms of a rigid rotor and harmonic oscillator, with Grimme's free-rotor entropy for soft modes, at 1 mol/L. Each state is the lowest arrangement that was found for it, with no symmetry number or entropy of conformers, so values are for one bond. Changes of conformer and of hydrogen bonds, the moves of protons away from an intermediate's centre or within the reactants' and products' complexes, and a metal's uptake of water are all taken to be fast.", "barriers_and_rates": "The barrier is the largest rise in free energy along the path, from the separate reactants, their complex, or any intermediate that is reached before that rise's top. B3LYP-D4, with estimated thermal terms, judges which minima off the path are so reached. But where such a minimum seemed deep enough to raise the barrier, and its way in lay within about 30 kJ/mol of that top, ωB97M-V at 25 °C settles it for all methods. Every method's barrier is along the path that is lowest by ωB97M-V, which needn't be its own lowest. Rates are Eyring's, with no tunnelling or recrossing. The continuum is that of pure water at 25 °C at every temperature, which is a rough stand-in for a hot or concentrated bath, and its own entropy is counted in the energy. Bringing molecules together costs a gas's entropy here, so a barrier from the separate reactants probably grows too fast with temperature, by roughly 15 kJ/mol in 100 K, and these rates give no reliable activation energy."}, "known_errors": "These calculations missed their check against measurements, in every method. On 31 measured rates of molecules in water, ωB97M-V's barriers are 13 kJ/mol (17%) off on average, which is over a hundredfold in rate. It orders 49 of 53 clearly different pairs of molecules' rates rightly, but its differences are about as far off as the measured ones are large. Against 19 etch rates of Si, Ge and their compounds, each taken as one site's barrier, it's 27 kJ/mol (30%) off, and orders only 16 of 21 clear pairs rightly, so it doesn't predict selectivities. Its 22 activation energies are 30 kJ/mol (51%) too low on average. No molecule tested an oxidation, fluoride's attack on Si, or any bond of Si or Ge but Si–O, and nothing tested HfO₂, ZrO₂, a low-k film or any III–V compound but AlN. For bonds of Ge, ωB97M-V rightly makes SiGe slower than Si in TMAH, but with a barrier 40 kJ/mol (46%) too high. That of Ge in H₂O₂ is 57 (83%) too high, which wrongly makes it slower than Si there, though it really etches far faster. The products' complex is the lowest oxidised form that was found, which may lie further steps beyond the last saddle. The search sought only the transfer of the oxidant's O, and not of its Cl, which may be much faster. In our own tests, three new searches in place of the one, with an earlier and less thorough way of following them up, moved 102 barriers by 4 kJ/mol (6%) on average, 13 of them by over 10, and by at most 26. Converging and vibrating the structures again in a triple-zeta basis on every atom moved 21 smaller cases' barriers by 1.2 kJ/mol (1.4%) on average, and by at most 4. The forces leave out the grid's response. Adding it, on a finer grid, moved 34 structures' free energies by 0.3 kJ/mol on average (0.4% of a typical barrier), and by at most 3.", "separate_reactants": {"about": "The zero of every level is the cluster alone at 1 mol/L, and the etchant together with its waters at 1 mol/L, each in the continuum.", "cluster": {"centre": "Ge2", "centre's_charge": 1.37, "centre's_neighbours": [{"atoms": "Ge2–Ge5", "group": "GeH₃, which leaves", "length_ang": 2.442, "bond_order": 0.9, "charge": 0.26}, {"atoms": "Ge2–O1", "group": "OH", "length_ang": 1.804, "bond_order": 0.75, "charge": -0.89, "hydrogen_bonds_accepted": 0, "angle_from_the_leaving_atom": 117}, {"atoms": "Ge2–O3", "group": "OH", "length_ang": 1.799, "bond_order": 0.76, "charge": -0.88, "hydrogen_bonds_accepted": 0, "angle_from_the_leaving_atom": 117}, {"atoms": "Ge2–O4", "group": "OH", "length_ang": 1.813, "bond_order": 0.73, "charge": -0.89, "hydrogen_bonds_accepted": 0, "angle_from_the_leaving_atom": 114}], "highest_filled_eV": -9.989, "lowest_empty_eV": 0.733}, "etchant_with_its_waters": {"molecules": "OCl⁻ + 3 H₂O", "highest_filled_eV": -9.177, "imaginary_modes_counted_as_real_per_cm": ["35i"]}}, "mechanism": "oxidation in one step", "lowest_path_found": [{"point": "the reactants' complex", "molecules": "Ge₂H₆O₃ + OCl⁻ + 3 H₂O", "free_energy_at_25_C_kJ_per_mol": {"ωB97M-V": 26.0, "PBE0-D3(BJ)": 22.5, "r²SCAN-D4": 18.5, "LC-ωPBE-D3(BJ)": 29.4, "ωB97M-V in C-PCM": 13.8}, "energy_without_thermal_terms_by_ωB97M-V_kJ_per_mol": -52.0, "centre": "Ge2", "centre's_charge": 1.32, "centre's_neighbours": [{"atoms": "Ge2–Ge5", "group": "GeH₃, which leaves", "length_ang": 2.429, "bond_order": 0.93, "charge": 0.28}, {"atoms": "Ge2–O1", "group": "OH", "length_ang": 1.815, "bond_order": 0.72, "charge": -0.88, "hydrogen_bonds_accepted": 1, "angle_from_the_leaving_atom": 113}, {"atoms": "Ge2–O3", "group": "OH", "length_ang": 1.795, "bond_order": 0.79, "charge": -0.92, "hydrogen_bonds_accepted": 0, "angle_from_the_leaving_atom": 113}, {"atoms": "Ge2–O4", "group": "OH", "length_ang": 1.804, "bond_order": 0.76, "charge": -0.91, "hydrogen_bonds_accepted": 0, "angle_from_the_leaving_atom": 110}]}, {"point": "saddle 1", "what": "Between the two ends of its descents, Ge2–O6 forms, Ge5–O6 forms, Ge2–Ge5 breaks and O6–Cl7 breaks.", "unstable_mode_per_cm": "375i", "that_mode_mostly_changes": ["O6–Cl7", "Ge5–O6", "Ge2–O6"], "free_energy_at_25_C_kJ_per_mol": {"ωB97M-V": 80.3, "PBE0-D3(BJ)": 67.6, "r²SCAN-D4": 36.9, "LC-ωPBE-D3(BJ)": 107.9, "ωB97M-V in C-PCM": 69.1}, "energy_without_thermal_terms_by_ωB97M-V_kJ_per_mol": 4.6, "centre": "Ge2", "centre's_charge": 1.42, "centre's_neighbours": [{"atoms": "Ge2–Ge5", "group": "GeH₃(O), which leaves", "length_ang": 2.564, "bond_order": 0.66, "charge": 0.26}, {"atoms": "Ge2–O1", "group": "OH", "length_ang": 1.861, "bond_order": 0.63, "charge": -0.92, "hydrogen_bonds_accepted": 0, "angle_from_the_leaving_atom": 94}, {"atoms": "Ge2–O3", "group": "OH", "length_ang": 1.818, "bond_order": 0.69, "charge": -0.88, "hydrogen_bonds_accepted": 1, "angle_from_the_leaving_atom": 116}, {"atoms": "Ge2–O4", "group": "OH", "length_ang": 1.817, "bond_order": 0.72, "charge": -0.89, "hydrogen_bonds_accepted": 0, "angle_from_the_leaving_atom": 138}, {"atoms": "Ge2–O6", "group": "O(Cl)(Ge)", "length_ang": 1.951, "bond_order": 0.51, "charge": -0.65, "hydrogen_bonds_accepted": 1, "angle_from_the_leaving_atom": 67}], "other_changing_bonds": [{"atoms": "Ge5–O6", "length_ang": 2.534, "bond_order": 0.19}, {"atoms": "O6–Cl7", "length_ang": 1.921, "bond_order": 0.76}]}, {"point": "the products' complex", "molecules": "Ge₂H₆O₄ + Cl⁻ + 3 H₂O", "free_energy_at_25_C_kJ_per_mol": {"ωB97M-V": -333.4, "PBE0-D3(BJ)": -323.6, "r²SCAN-D4": -333.6, "LC-ωPBE-D3(BJ)": -331.5, "ωB97M-V in C-PCM": -345.7}, "energy_without_thermal_terms_by_ωB97M-V_kJ_per_mol": -421.2, "centre": "Ge2", "centre's_charge": 1.76, "centre's_neighbours": [{"atoms": "Ge2–Ge5", "group": "GeH₃(O), which leaves", "length_ang": 3.255, "bond_order": 0, "charge": 0.82}, {"atoms": "Ge2–O1", "group": "OH", "length_ang": 1.772, "bond_order": 0.79, "charge": -0.89, "hydrogen_bonds_accepted": 0}, {"atoms": "Ge2–O3", "group": "OH", "length_ang": 1.777, "bond_order": 0.77, "charge": -0.87, "hydrogen_bonds_accepted": 0}, {"atoms": "Ge2–O4", "group": "OH", "length_ang": 1.766, "bond_order": 0.8, "charge": -0.9, "hydrogen_bonds_accepted": 0}, {"atoms": "Ge2–O6", "group": "O(Ge)", "length_ang": 1.776, "bond_order": 0.75, "charge": -0.93, "hydrogen_bonds_accepted": 1}]}], "barrier": {"at_25_C_kJ_per_mol": {"ωB97M-V": 80.3, "PBE0-D3(BJ)": 67.6, "r²SCAN-D4": 36.9, "LC-ωPBE-D3(BJ)": 107.9, "ωB97M-V in C-PCM": 69.1}, "range_over_the_methods_kJ_per_mol": 71.0, "that_range_as_percent_of_ωB97M-V's_barrier": 88, "by_ωB97M-V_it_runs": "from the separate reactants to saddle 1", "its_parts_by_ωB97M-V_kJ_per_mol": {"energy_in_a_vacuum": -69.9, "the_continuum": 74.5, "zero_point_energy": 12.7, "thermal_enthalpy": -4.0, "minus_T_times_entropy": 67.1}, "the_same_rise_by_the_structures'_B3LYP-D4_kJ_per_mol": 63.6}, "rates": [{"celsius": 25, "barrier_by_ωB97M-V_kJ_per_mol": 80.3, "log10_of_the_rate_per_second_with_1_mol_per_L_of_etchant": {"ωB97M-V": -1.3, "PBE0-D3(BJ)": 1.0, "r²SCAN-D4": 6.3, "LC-ωPBE-D3(BJ)": -6.1, "ωB97M-V in C-PCM": 0.7}, "log10_of_the_dilute_rate_constant_from_the_separate_reactants_by_ωB97M-V_L_per_mol_s": -1.3}, {"celsius": 80, "barrier_by_ωB97M-V_kJ_per_mol": 92.0, "log10_of_the_rate_per_second_with_1_mol_per_L_of_etchant": {"ωB97M-V": -0.7, "PBE0-D3(BJ)": 1.1, "r²SCAN-D4": 5.7, "LC-ωPBE-D3(BJ)": -4.8, "ωB97M-V in C-PCM": 0.9}}], "another_path": {"mechanism": "oxidation in several steps", "points": ["the reactants' complex", {"point": "saddle 2", "what": "Between the two ends of its descents, Ge2–O6 forms.", "unstable_mode_per_cm": "51i", "that_mode_mostly_changes": ["Ge2–O6"], "free_energy_at_25_C_kJ_per_mol": {"ωB97M-V": 33.1, "PBE0-D3(BJ)": 38.3, "r²SCAN-D4": 28.9, "LC-ωPBE-D3(BJ)": 40.2, "ωB97M-V in C-PCM": 28.3}, "energy_without_thermal_terms_by_ωB97M-V_kJ_per_mol": -42.2, "centre": "Ge2", "centre's_charge": 1.34, "centre's_neighbours": [{"atoms": "Ge2–Ge5", "group": "GeH₃, which leaves", "length_ang": 2.441, "bond_order": 0.89, "charge": 0.23}, {"atoms": "Ge2–O1", "group": "OH", "length_ang": 1.85, "bond_order": 0.65, "charge": -0.93, "hydrogen_bonds_accepted": 0, "angle_from_the_leaving_atom": 104}, {"atoms": "Ge2–O3", "group": "OH", "length_ang": 1.818, "bond_order": 0.72, "charge": -0.89, "hydrogen_bonds_accepted": 0, "angle_from_the_leaving_atom": 121}, {"atoms": "Ge2–O4", "group": "OH", "length_ang": 1.797, "bond_order": 0.76, "charge": -0.9, "hydrogen_bonds_accepted": 0, "angle_from_the_leaving_atom": 121}, {"atoms": "Ge2–O6", "group": "O(Cl)", "length_ang": 2.446, "bond_order": 0.19, "charge": -0.73, "hydrogen_bonds_accepted": 2, "angle_from_the_leaving_atom": 79}]}, {"point": "intermediate 1", "what": "an adduct", "molecules": "Ge₂H₆O₄Cl⁻ + 3 H₂O", "free_energy_at_25_C_kJ_per_mol": {"ωB97M-V": 28.2, "PBE0-D3(BJ)": 35.2, "r²SCAN-D4": 22.8, "LC-ωPBE-D3(BJ)": 39.2, "ωB97M-V in C-PCM": 18.1}, "energy_without_thermal_terms_by_ωB97M-V_kJ_per_mol": -51.6, "centre": "Ge2", "centre's_charge": 1.32, "centre's_neighbours": [{"atoms": "Ge2–Ge5", "group": "GeH₃, which leaves", "length_ang": 2.453, "bond_order": 0.87, "charge": 0.23}, {"atoms": "Ge2–O1", "group": "OH", "length_ang": 1.821, "bond_order": 0.72, "charge": -0.89, "hydrogen_bonds_accepted": 0, "angle_from_the_leaving_atom": 123}, {"atoms": "Ge2–O3", "group": "OH", "length_ang": 1.843, "bond_order": 0.67, "charge": -0.85, "hydrogen_bonds_accepted": 1, "angle_from_the_leaving_atom": 126}, {"atoms": "Ge2–O4", "group": "OH", "length_ang": 1.887, "bond_order": 0.6, "charge": -0.89, "hydrogen_bonds_accepted": 1, "angle_from_the_leaving_atom": 94}, {"atoms": "Ge2–O6", "group": "O(Cl)", "length_ang": 2.093, "bond_order": 0.39, "charge": -0.73, "hydrogen_bonds_accepted": 1, "angle_from_the_leaving_atom": 83}]}, {"point": "saddle 3", "what": "Between the two ends of its descents, Ge5–O6 forms, Ge2–Ge5 breaks and O6–Cl7 breaks.", "unstable_mode_per_cm": "365i", "that_mode_mostly_changes": ["O6–Cl7", "Ge5–O6"], "free_energy_at_25_C_kJ_per_mol": {"ωB97M-V": 82.7, "PBE0-D3(BJ)": 68.4, "r²SCAN-D4": 38.8, "LC-ωPBE-D3(BJ)": 110.1, "ωB97M-V in C-PCM": 66.1}, "energy_without_thermal_terms_by_ωB97M-V_kJ_per_mol": 6.0, "centre": "Ge2", "centre's_charge": 1.43, "centre's_neighbours": [{"atoms": "Ge2–Ge5", "group": "GeH₃(O), which leaves", "length_ang": 2.572, "bond_order": 0.63, "charge": 0.26}, {"atoms": "Ge2–O1", "group": "OH", "length_ang": 1.839, "bond_order": 0.66, "charge": -0.85, "hydrogen_bonds_accepted": 1, "angle_from_the_leaving_atom": 123}, {"atoms": "Ge2–O3", "group": "OH", "length_ang": 1.818, "bond_order": 0.72, "charge": -0.9, "hydrogen_bonds_accepted": 0, "angle_from_the_leaving_atom": 124}, {"atoms": "Ge2–O4", "group": "OH", "length_ang": 1.855, "bond_order": 0.64, "charge": -0.94, "hydrogen_bonds_accepted": 0, "angle_from_the_leaving_atom": 98}, {"atoms": "Ge2–O6", "group": "O(Cl)(Ge)", "length_ang": 1.903, "bond_order": 0.56, "charge": -0.67, "hydrogen_bonds_accepted": 0, "angle_from_the_leaving_atom": 64}], "other_changing_bonds": [{"atoms": "Ge5–O6", "length_ang": 2.437, "bond_order": 0.23}, {"atoms": "O6–Cl7", "length_ang": 1.934, "bond_order": 0.74}]}, "the products' complex"], "barrier_at_25_C_kJ_per_mol": {"ωB97M-V": 82.7, "PBE0-D3(BJ)": 68.4, "r²SCAN-D4": 38.8, "LC-ωPBE-D3(BJ)": 110.1, "ωB97M-V in C-PCM": 66.1}}, "net_reaction": {"about": "That bond's reaction with the neutral reagent, between separate molecules in the continuum with no explicit water, each at 1 mol/L but for water, which is pure. The path's own products may differ from these, as by taking up water. Against eight measured equilibria, ωB97M-V's net reactions are 28 kJ/mol (109%) too favourable for the four in which HF replaces a borate's OH, and 6 (47%) off on average for the rest.", "smiles": "OCl + [OH][Ge]([OH])([OH])[GeH3] >> Cl + [OH][Ge]([OH])([OH])[O][GeH3]", "free_energy_at_25_C_kJ_per_mol": {"ωB97M-V": -279.2, "PBE0-D3(BJ)": -265.1, "r²SCAN-D4": -277.0, "LC-ωPBE-D3(BJ)": -284.2, "CCSD(T)": -282.1, "ωB97M-V in C-PCM": -285.6}, "energy_without_thermal_terms_by_ωB97M-V_kJ_per_mol": -283.5}, "starts_in_the_search": 8069, "series": ["Ge–GeH₃, with OH or GeH₃ on the centre, in which what changes is the number of GeH₃ groups on the centre", "Ge–GeH₃, with H or OH on the centre, in which what changes is the number of OH groups on the centre", "Ge–GeH₃, with OH or F on the centre, in which what changes is the number of F groups on the centre", "M(OH)₃–M′H₃, in which what changes is the elements M and M′", "Ge(OH)₃–GeH₃ with each etchant"], "structures_ang": {"the separate cluster": ["O -0.567 -2.142 0.263", "Ge 0.351 -0.594 0.139", "O 1.337 -0.820 1.627", "O 1.568 -0.811 -1.187", "Ge -0.968 1.454 -0.036", "H -1.269 -2.207 -0.403", "H 1.903 -0.053 1.808", "H 1.298 -0.361 -2.004", "H -2.002 1.441 1.099", "H -1.651 1.455 -1.410", "H -0.002 2.638 0.104"], "the reactants' complex": ["O 0.586 -0.537 1.340", "Ge 1.131 0.742 0.173", "O -0.286 1.796 -0.150", "O 1.552 -0.140 -1.344", "Ge 3.065 1.986 0.957", "O -2.285 0.148 -0.692", "Cl -3.694 0.810 -1.365", "O -0.780 -1.446 -2.112", "O 0.144 -3.000 0.061", "O -2.105 -0.355 1.880", "H -2.332 0.449 2.371", "H -1.090 1.243 -0.397", "H 0.768 -0.622 -1.704", "H 2.660 2.763 2.218", "H 4.182 0.982 1.281", "H 3.514 2.952 -0.150", "H -1.076 -1.551 -3.027", "H -1.445 -0.836 -1.661", "H 0.371 -2.188 0.568", "H -0.213 -2.634 -0.774", "H -2.305 -0.142 0.920", "H -0.363 -0.420 1.607"], "saddle 1": ["O -1.127 -2.645 1.316", "Ge -0.907 -0.875 0.785", "O -0.893 -1.017 -1.028", "O -2.654 -0.570 1.179", "Ge 1.376 -0.613 1.920", "O -0.399 0.986 1.077", "Cl -1.502 2.541 0.843", "O -2.054 1.187 -2.203", "O 1.681 -0.663 -1.959", "O 1.384 1.845 -0.925", "H -0.297 -3.138 1.228", "H 0.027 -0.959 -1.386", "H -2.838 0.382 1.163", "H 1.965 -2.034 1.716", "H 2.401 0.404 1.398", "H 1.130 -0.399 3.425", "H -1.658 0.367 -1.819", "H -1.990 1.825 -1.473", "H 1.721 -0.621 -2.926", "H 1.674 0.281 -1.658", "H 2.183 2.152 -0.472", "H 0.777 1.567 -0.199"], "the products' complex": ["O 2.295 0.626 -1.280", "Ge 1.588 0.877 0.325", "O 2.548 2.112 1.169", "O 1.709 -0.519 1.400", "Ge -1.344 1.846 1.356", "O -0.090 1.410 0.090", "Cl 1.143 -1.835 -2.793", "O -1.356 -0.102 -1.873", "O 0.492 -2.608 0.223", "O -2.166 -1.793 0.146", "H 1.921 -0.158 -1.758", "H 2.488 2.983 0.745", "H 1.262 -1.321 1.002", "H -0.768 3.003 2.184", "H -2.558 2.251 0.513", "H -1.597 0.588 2.201", "H -0.625 -0.640 -2.251", "H -0.899 0.511 -1.254", "H 0.728 -2.461 -0.721", "H -0.469 -2.384 0.262", "H -1.970 -1.167 -0.597", "H -2.333 -1.221 0.911"], "saddle 2": ["O -2.782 -1.601 -1.041", "Ge -1.476 -0.598 -0.198", "O -2.264 -0.647 1.440", "O -1.899 0.897 -1.101", "Ge 0.601 -1.798 -0.647", "O 0.115 0.779 1.048", "Cl -0.407 2.271 1.694", "O 0.947 -0.616 3.196", "O 2.202 1.547 -0.386", "O 0.202 2.493 -2.009", "H -2.809 -2.502 -0.687", "H -1.659 -0.262 2.093", "H -1.118 1.458 -1.321", "H 0.226 -3.252 -0.991", "H 1.553 -1.780 0.557", "H 1.281 -1.143 -1.862", "H 0.661 -0.111 2.386", "H 1.200 -1.485 2.853", "H 2.617 0.759 -0.766", "H 1.462 1.195 0.193", "H 0.344 2.220 -2.928", "H 1.003 2.177 -1.522"], "intermediate 1": ["O 0.741 -1.209 2.728", "Ge 0.409 -0.594 1.046", "O -1.407 -0.413 0.783", "O 0.378 -2.326 0.298", "Ge 2.169 0.218 -0.458", "O 0.444 1.382 1.734", "Cl -0.582 1.882 3.020", "O -0.593 2.809 -0.465", "O -0.221 -1.988 -2.391", "O -1.654 0.444 -1.795", "H 0.898 -0.476 3.342", "H -1.749 0.365 1.251", "H -0.315 -2.877 0.695", "H 1.543 0.822 -1.724", "H 3.037 -0.993 -0.848", "H 3.049 1.272 0.233", "H -0.201 2.340 0.305", "H -0.968 2.088 -1.010", "H -0.724 -1.150 -2.342", "H 0.007 -2.170 -1.448", "H -1.683 0.088 -0.870", "H -2.578 0.486 -2.083"], "saddle 3": ["O 0.641 1.481 1.151", "Ge 1.456 -0.072 0.599", "O 3.126 -0.171 1.310", "O 0.697 -1.201 1.861", "Ge 0.732 -1.341 -1.518", "O 2.026 0.673 -1.057", "Cl 3.100 2.254 -1.346", "O -1.191 2.332 -0.653", "O -2.666 0.039 -0.823", "O -2.060 -1.437 1.410", "H 0.208 1.342 2.008", "H 3.090 -0.599 2.179", "H -0.270 -1.302 1.699", "H 1.907 -2.034 -2.235", "H -0.172 -2.457 -0.926", "H -0.119 -0.564 -2.539", "H -0.495 2.062 0.002", "H -0.705 2.499 -1.475", "H -2.328 -0.452 -1.588", "H -2.131 0.874 -0.807", "H -2.557 -1.032 2.136", "H -2.287 -0.894 0.613"]}, "run_times": ["search by a learned potential (OrbMol-v2) plus a model of solvation, 5 runs (11 to 22 atoms): 90 to 1,120 s each on 16 vCPUs (AMD EPYC).", "convergence of saddles, with the descents to their ends, by B3LYP-D4 in C-PCM water, in PySCF, 3 runs (22 atoms): 781 to 945 s each on 8 vCPUs (AMD EPYC, Intel Xeon).", "relaxation of the lowest candidates by B3LYP-D4 in C-PCM water, in PySCF, 3 runs (22 atoms): 406 to 600 s each on 8 vCPUs (AMD EPYC, Intel Xeon).", "vibrations by B3LYP-D4 in C-PCM water, in PySCF, 7 runs (12 to 22 atoms): 163 to 972 s each on 16 vCPUs (AMD EPYC, Intel Xeon).", "def2-TZVPD single points in PySCF, in four functionals in SMD water, and in ωB97M-V also in C-PCM and a vacuum, 11 runs (2 to 22 atoms): 9 to 1,212 s each on 4 vCPUs (AMD EPYC, Intel Xeon).", "relaxation of the lowest candidates by B3LYP-D4 in C-PCM water, in PySCF, 5 runs (2 to 12 atoms): 16 to 258 s each on 4 vCPUs (AMD EPYC, Intel Xeon).", "vibrations by B3LYP-D4 in C-PCM water, in PySCF, 4 runs (2 to 11 atoms): 7 to 210 s each on 4 vCPUs (AMD EPYC).", "search by a learned potential (OrbMol-v2) plus a model of solvation, 2 runs (2 to 3 atoms): 9 to 51 s each on 4 vCPUs (AMD EPYC)."]}